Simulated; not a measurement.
{"formula": "Bi2RuO6", "space_group": "P4_2/mnm", "property": "Bader charges", "method": {"name": "r²SCAN, with Bader's analysis of the density", "program": "our DFT code", "known_error": "In our tests on over 100 crystals, our DFT code's and VASP's mean charges of an element differed by 0.01 e in the median, and by about 0.3 e at most, in perchlorates, where our DFT code's match a calculation with all the electrons."}, "notes": ["A Bader charge is not an oxidation state: in a salt it's usually smaller, and in an alloy it also counts how the atoms share the space.", "Our own script averages the atoms' charges, and gives any maximum of the density on a bond between two like atoms of a non-metal or metalloid to those atoms.", "Electrons between the atoms, as in an electride, count as an atom's unless the density has a maximum there.", "The values leave out spin–orbit coupling.", "The remaining notes are on the crystal's structure and ground state.", "Without a U, r²SCAN can turn an insulating oxide or halide with moments into a metal.", "The magnetic orders were compared without spin–orbit coupling, which is strong on Ru, and can change which is lowest.", "r²SCAN can give a metal moments that are too large, or that the real one lacks, and can choose the wrong order."], "structure": {"cell": {"a": 4.973, "c": 10.072}, "sites": [["Bi", "4e", 0, 0, 0.3338], ["Ru", "2a", 0, 0, 0], ["O", "4f", 0.2779, 0.2779, 0], ["O", "8j", 0.318, 0.318, 0.3528]], "relaxed_in": "r²SCAN", "starting_structure": "a calculated one from the Alexandria database"}, "values": {"mean_charges_e": {"Bi": 2.16, "Ru": 2.1, "O": -1.07}, "mean_basin_volumes_Å3": {"Bi": 16.3, "Ru": 10.2, "O": 13.6}}, "ground_state": {"method": "r²SCAN", "program": "our DFT code", "energy_above_hull_meV_per_atom": 67, "magnetic_order": "antiferromagnetic"}, "notes_on_the_results": {"notes": ["The remaining notes are on the crystal's structure and ground state.", "The crystal lies 67 meV per atom above another structure of this formula, one built by analogy with a form of Bi₂WO₆, in space group C2/m."]}, "run_times": {"this_property": ["Our DFT code, r²SCAN single point with Bader charges (36 atoms, 192 k-points, spin-polarised): 59 s on 16 vCPUs (AMD EPYC)."]}}